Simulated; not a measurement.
{"material": "amorphous Zr₆₇Ti₃₃ oxide", "family": "optical oxide films and glasses", "design": {"base": "Zr", "second": "Ti", "second_percent": 33, "third": null, "third_percent": 0, "fourth": null, "fourth_percent": 0}, "nominal_atomic_percent": {"O": 66.67, "Ti": 11.0, "Zr": 22.33}, "method": "One cell of this glass, which learned potentials quenched from the melt and DFT then relaxed. One cell's values scatter about the glass's. Springs kept the hot anions from pairing. So fast a quench leaves more disorder than a real glass has, and the composition may really crystallise or unmix. VASP then calculated the cells in r²SCAN+rVV10 at one k-point, without spin. A cell counts as relaxed if no force is over 0.15 eV/Å. A learned potential proposes how the ions follow a strain or a field, and directions in which it slides are pinned. That can leave one cell's modulus a fifth too high. The moduli are Voigt's averages, an upper bound. Neighbours are counted within 1.32 times the cation's usual distance to its three nearest anions, and their means are over the cations. The mean bond length averages each kind of bond's median. The formation energy is from the elements' crystals and molecules, whose runs had their own cutoff and k-meshes, with no correction. The electrons' responses are plain r²SCAN's. The spectrum is of independent electrons on a finer mesh, with the empty bands raised by HSE06's shift. Tauc's line is fitted where α is 30,000 to 200,000 per cm, and no gap is given where it ends well below the cells' lowest transitions. The index is at 633 nm, from ε∞ in a finite field, with that spectrum's dispersion.", "check_against_measurements": {"summary": "Against measurements on dense films and bulk glasses of oxides and oxynitrides, this method's mean error, and its root-mean-square error in a change, were: density 1% low and 5% (45 cases); Young's modulus 18% low and 21% (29 cases); index 1% high and 3% (34 cases); dielectric constant κ 3% low and 37% (76 cases); Tauc gap 13% low and 23% (31 cases, and 1 with no value). Over amorphous materials of all sorts, they were 1% high and 2% for 50 bond lengths, and 1% high and 13% for 53 coordination numbers. No formation energy or thermal conductivity was compared.", "properties": {"density": {"bar": "met", "least_change_taken_as_resolved": "12%"}, "Young's modulus": {"bar": "missed, with an error in a change of 21% (23% among films), against a bar of 11% and 64% for predicting no change", "least_change_taken_as_resolved": "26%"}, "refractive index": {"bar": "missed, with an error in a change of 4.1% among films, against a bar of 3.5% and 19% for predicting no change", "least_change_taken_as_resolved": "7%"}, "dielectric constant κ": {"bar": "missed, with an error in a change of 37% (45% among films), against a bar of 15% and 90% for predicting no change", "least_change_taken_as_resolved": "57%"}, "Tauc gap": {"bar": "missed, with an error in a change of 23%, against a bar of 9% and 39% for predicting no change", "least_change_taken_as_resolved": "26%"}, "mean bond length": {"bar": "missed, with an error in a change of 2.7% among films, against a bar of 2% and 22% for predicting no change", "least_change_taken_as_resolved": "4%"}, "mean coordination number": {"bar": "missed, with an error in a change of 13% (15% among films), against a bar of 10% and 69% for predicting no change", "least_change_taken_as_resolved": "17%"}}}, "known_limit": "In the comparison with measurements, five of nine films with much La or Zr had a calculated κ of 1.6 to 1.8 times the measured one, though two of LaLuO₃ had a third too little. So a rise in κ that comes from adding either may not be real.", "atoms_in_the_cell": {"O": 66, "Ti": 11, "Zr": 22}, "density_g_per_cm3": 5.059, "youngs_modulus_gpa": 154.191, "mean_coordination": 6.182, "mean_bond_length_angstrom": 2.073, "formation_energy_ev_per_atom": -3.541, "static_dielectric_constant": 26.649, "refractive_index": 2.286, "tauc_gap_ev": 4.34, "bulk_modulus_gpa": 133.703, "shear_modulus_gpa": 58.951, "electronic_dielectric_constant": 4.995, "hse06_gap_between_levels_at_gamma_ev": 4.261, "failures": [], "structure_from_the_learned_potential": {"cubic_cell_side_angstrom": 10.575, "positions_angstrom": {"O": [[6.075, 2.531, 6.682], [1.601, 9.806, 2.874], [3.766, 0.801, 0.763], [2.357, 6.77, 2.897], [5.923, 7.583, 5.034], [2.592, 0.606, 6.049], [9.767, 0.804, 9.965], [6.142, 6.138, 8.216], [10.296, 1.162, 4.531], [9.575, 6.398, 0.754], [0.525, 7.697, 9.087], [6.9, 8.599, 2.642], [6.526, 6.853, 0.045], [3.339, 5.629, 8.861], [2.913, 1.066, 3.304], [7.74, 3.878, 8.318], [3.181, 2.899, 7.662], [0.432, 4.91, 2.768], [9.09, 3.547, 0.077], [4.316, 7.649, 10.124], [10.093, 2.805, 7.281], [5.26, 10.524, 6.124], [7.316, 1.037, 9.2], [3.426, 8.588, 4.787], [4.486, 2.44, 4.987], [6.127, 4.984, 3.989], [9.758, 5.608, 5.377], [9.077, 9.032, 8.379], [7.537, 1.584, 1.237], [7.712, 10.219, 6.349], [4.602, 5.09, 6.213], [8.201, 7.218, 6.789], [0.095, 7.827, 2.751], [0.755, 5.188, 7.904], [3.673, 4.708, 3.25], [3.593, 8.785, 1.909], [6.139, 10.178, 0.657], [8.407, 6.242, 3.03], [7.496, 4.559, 5.962], [8.408, 3.323, 3.349], [5.115, 6.635, 2.514], [0.025, 1.967, 1.615], [9.073, 5.935, 8.883], [1.758, 6.775, 0.401], [8.291, 8.731, 0.104], [2.366, 3.004, 1.844], [4.226, 4.94, 0.705], [9.028, 10.209, 1.938], [1.719, 3.271, 5.442], [6.333, 9.058, 8.461], [7.322, 1.042, 4.136], [5.319, 3.893, 9.049], [1.273, 9.555, 0.404], [2.287, 5.847, 5.233], [0.278, 10.329, 7.045], [5.503, 2.778, 2.744], [5.184, 10.446, 3.218], [6.99, 4.474, 1.129], [4.696, 0.927, 8.39], [2.846, 7.392, 7.157], [1.724, 1.748, 9.995], [0.547, 8.167, 5.56], [0.882, 4.38, 10.561], [2.253, 9.56, 8.433], [8.455, 8.502, 4.501], [5.38, 2.394, 0.244]], "Ti": [[0.076, 6.011, 9.851], [7.965, 0.028, 0.193], [5.487, 4.729, 2.147], [5.023, 5.853, 9.7], [6.451, 0.055, 7.761], [6.098, 4.315, 7.35], [0.031, 2.486, 10.452], [5.503, 1.156, 1.616], [1.669, 8.225, 1.808], [3.447, 9.825, 3.452], [4.205, 1.477, 6.559]], "Zr": [[2.608, 4.904, 7.05], [8.772, 8.109, 2.04], [4.225, 6.399, 4.456], [0.655, 1.673, 6.154], [5.489, 8.213, 1.223], [6.594, 9.598, 4.603], [6.555, 2.967, 4.598], [7.653, 7.505, 8.912], [8.999, 1.353, 3.026], [2.134, 9.11, 6.398], [0.629, 6.428, 4.245], [9.393, 4.689, 7.22], [2.618, 7.655, 9.129], [2.921, 2.968, 3.861], [9.101, 4.679, 1.917], [0.258, 9.79, 9.141], [2.236, 5.052, 1.548], [3.786, 2.209, 9.574], [7.606, 6.379, 4.908], [9.302, 8.911, 6.345], [7.17, 3.029, 10.052], [1.896, 0.844, 1.485]]}}, "structure_relaxed_by_dft": {"cubic_cell_side_angstrom": 10.562, "positions_angstrom": {"O": [[6.059, 2.522, 6.664], [1.606, 9.783, 2.891], [3.758, 0.804, 0.758], [2.372, 6.775, 2.892], [5.921, 7.575, 5.034], [2.595, 0.608, 6.03], [9.736, 0.801, 9.959], [6.144, 6.117, 8.192], [10.275, 1.161, 4.551], [9.554, 6.391, 0.751], [0.52, 7.703, 9.078], [6.882, 8.603, 2.649], [6.499, 6.825, 0.026], [3.333, 5.609, 8.851], [2.863, 1.085, 3.315], [7.719, 3.876, 8.302], [3.17, 2.891, 7.653], [0.455, 4.9, 2.767], [9.083, 3.538, 0.061], [4.294, 7.626, 10.126], [10.096, 2.796, 7.335], [5.234, 10.5, 6.12], [7.293, 1.028, 9.182], [3.437, 8.568, 4.769], [4.463, 2.456, 4.966], [6.127, 4.994, 3.977], [9.743, 5.595, 5.382], [9.054, 9.051, 8.382], [7.528, 1.58, 1.235], [7.683, 10.193, 6.339], [4.599, 5.075, 6.213], [8.198, 7.214, 6.785], [0.106, 7.811, 2.733], [0.754, 5.197, 7.924], [3.683, 4.706, 3.235], [3.596, 8.814, 1.897], [6.128, 10.18, 0.664], [8.414, 6.226, 3.03], [7.484, 4.54, 5.954], [8.418, 3.322, 3.332], [5.101, 6.642, 2.494], [0.026, 1.95, 1.607], [9.06, 5.933, 8.878], [1.751, 6.769, 0.398], [8.247, 8.699, 0.121], [2.377, 3.003, 1.824], [4.233, 4.928, 0.701], [9.013, 10.195, 1.926], [1.695, 3.282, 5.465], [6.295, 9.031, 8.462], [7.318, 1.049, 4.136], [5.31, 3.889, 9.036], [1.252, 9.562, 0.422], [2.281, 5.814, 5.205], [0.291, 10.309, 7.04], [5.514, 2.786, 2.737], [5.17, 10.471, 3.221], [6.989, 4.463, 1.128], [4.695, 0.935, 8.379], [2.845, 7.359, 7.121], [1.709, 1.733, 9.96], [0.552, 8.147, 5.557], [0.88, 4.372, 0.001], [2.276, 9.532, 8.423], [8.458, 8.48, 4.491], [5.372, 2.407, 0.25]], "Ti": [[0.087, 6.002, 9.834], [7.96, 0.011, 0.191], [5.493, 4.727, 2.151], [5.028, 5.828, 9.68], [6.432, 0.039, 7.754], [6.075, 4.324, 7.331], [0.026, 2.466, 10.414], [5.508, 1.167, 1.613], [1.694, 8.215, 1.808], [3.442, 9.838, 3.46], [4.21, 1.486, 6.543]], "Zr": [[2.592, 4.89, 7.03], [8.767, 8.093, 2.054], [4.218, 6.412, 4.441], [0.656, 1.667, 6.176], [5.478, 8.209, 1.209], [6.577, 9.58, 4.591], [6.546, 2.957, 4.595], [7.651, 7.502, 8.897], [9.001, 1.355, 3.026], [2.147, 9.093, 6.384], [0.621, 6.421, 4.239], [9.372, 4.677, 7.228], [2.619, 7.621, 9.103], [2.883, 2.989, 3.861], [9.115, 4.668, 1.902], [0.275, 9.783, 9.139], [2.254, 5.044, 1.533], [3.775, 2.209, 9.569], [7.606, 6.372, 4.903], [9.298, 8.911, 6.34], [7.164, 3.017, 10.037], [1.89, 0.845, 1.489]]}}, "run_times": ["melt and quench on the learned potential PET-MAD-S 1.6 (with VASP's single points, to correct its pressure), 6 runs (99 to 102 atoms): 5,709 to 6,135 s each on 4 vCPUs (Intel Xeon).", "r²SCAN+rVV10 relaxation in VASP, 6 runs (99 to 102 atoms): 321 to 2,216 s each on 16 vCPUs (AMD EPYC, Intel Xeon).", "r²SCAN response to a field in VASP, 4 runs (99 to 102 atoms): 1,593 to 2,811 s each on 16 vCPUs (AMD EPYC).", "r²SCAN+rVV10 force constants in VASP, 4 runs (99 to 102 atoms): 586 to 987 s each on 16 vCPUs (AMD EPYC, Intel Xeon).", "r²SCAN+rVV10 elastic constants in VASP, 6 runs (99 to 102 atoms): 744 to 1,284 s each on 16 vCPUs (AMD EPYC, Intel Xeon).", "HSE06 levels in VASP, 4 runs (99 to 102 atoms): 198 to 306 s each on 16 vCPUs (AMD EPYC).", "r²SCAN optical spectrum in VASP, 4 runs (99 to 102 atoms): 646 to 1,242 s each on 16 vCPUs (AMD EPYC)."]}